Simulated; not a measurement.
{"formula": "Tl2Cd3F8", "space_group": "C2/m", "property": "electric field gradients and quadrupole couplings", "method": {"name": "r²SCAN", "program": "dft", "known_error": "In our tests on 74 crystals, 83 quadrupole couplings of various elements lay typically 10% from the measured ones, and within 25% four times in five, though small ones can be far off."}, "notes": ["The gradients are for atoms at rest. Vzz is the tensor's principal value of largest size. A site's number counts its element's sites in the structure's order.", "Spin–orbit coupling is left out, which can move the gradients at and beside Tl. In our tests it moved some heavy elements' by next to nothing, and Bi's in Bi₂Se₃ by over half.", "We haven't compared a gradient at Tl with measurement, so the known error doesn't cover it.", "The remaining notes are on the crystal's structure and ground state.", "Without spin–orbit coupling, the gap in r²SCAN of a halide of Tl or Pb is typically about 10% too narrow."], "values": {"sites": {"Tl": {"Vzz_1e21_V_per_m2": -3.19, "asymmetry": 0.65}, "Cd1": {"Vzz_1e21_V_per_m2": 6.85, "asymmetry": 0.65, "Vzz_axis": "at 74° to its shortest bond (to F)"}, "Cd2": {"Vzz_1e21_V_per_m2": 5.18, "asymmetry": 0.2, "Vzz_axis": "at 50° to its shortest bond (to F)"}, "F1": {"Vzz_1e21_V_per_m2": -2.72, "asymmetry": 0.24}, "F2": {"Vzz_1e21_V_per_m2": -5.48, "asymmetry": 0.46}, "F3": {"Vzz_1e21_V_per_m2": -5.05, "asymmetry": 0.43}}}, "structure": {"cell": {"a": 12.924, "b": 6.943, "c": 5.921, "beta": 110.24}, "sites": [["Tl", "4i", 0.2849, 0, 0.8376], ["Cd", "2a", 0, 0, 0], ["Cd", "4h", 0, 0.257, 0.5], ["F", "4i", 0.0898, 0, 0.4055], ["F", "4i", 0.3975, 0, 0.5438], ["F", "8j", 0.097, 0.2209, 0.8888]], "relaxed_in": "r²SCAN", "starting_structure": "a calculated one from the Alexandria database"}, "ground_state": {"method": "r²SCAN", "program": "dft", "energy_above_hull_meV_per_atom": 51, "magnetic_order": "none"}, "run_times": {"this_property": ["r²SCAN single point with electric field gradients (13 atoms, 160 k-points): 24 s on 4 vCPUs (Intel Xeon)."]}}